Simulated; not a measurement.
{"formula": "Ca7Sn3O2", "space_group": "Cmmm", "property": "plasma frequency and Fermi velocity", "method": {"name": "r²SCAN", "program": "The DFT code and BoltzTraP2 26.3.1", "known_error": "In our tests on 28 metals, its plasma frequencies missed the measured ones by 13% in the median and were mostly too high, most of all in the magnets Fe and FeSn, at 1.7 and 2.6 times the measured."}, "notes": ["BoltzTraP2 interpolated the bands from 890 irreducible k-points. The sums over the Fermi surface are at 300 K, without spin–orbit coupling. The plasma frequency is Drude's, unscreened. All electrons are taken to have one mean free path λ, which isn't calculated. Correlations that make electrons heavier are left out."], "values": {"plasma_frequency_eV": 1.89, "rms_fermi_velocity_1e5_m_per_s": 3.01, "resistivity_times_mean_free_path_1e-16_ohm_m2": 45.2, "lowest_plasma_frequency_eV": 1.25, "highest_plasma_frequency_eV": 2.55, "resistivity_times_mean_free_path_along_best_axis_1e-16_ohm_m2": 22.9, "resistivity_times_mean_free_path_along_worst_axis_1e-16_ohm_m2": 118}, "structure": {"cell": {"a": 4.835, "b": 24.524, "c": 4.754}, "sites": [["Ca", "2a", 0, 0, 0], ["Ca", "4i", 0, 0.1991, 0], ["Ca", "4i", 0, 0.4003, 0], ["Ca", "4j", 0, 0.0967, 0.5], ["Sn", "2c", 0.5, 0, 0.5], ["Sn", "4j", 0, 0.3062, 0.5], ["O", "4i", 0, 0.098, 0]], "relaxed_in": "r²SCAN", "starting_structure": "a calculated one from the Alexandria database"}, "ground_state": {"method": "r²SCAN", "program": "dft", "energy_above_hull_meV_per_atom": 90, "magnetic_order": "none"}, "notes_on_the_results": {"notes": ["The plasma frequency is 2.55 eV along a, 1.62 along b and 1.25 along c, with a root mean square of 1.89. On their own k-mesh, these sums have 0.35 states per eV and atom at the Fermi level.", "The resistivity times λ is 22.9 × 10⁻¹⁶ Ω m² along a, 70.9 along b and 118 along c, with a harmonic mean of 45.2."]}, "run_times": {"this_property": ["r²SCAN single point with band energies, 7 runs (12 atoms, 160 k-points): from 15 s (bands at 135 k-points) to 43 s (bands at 320 k-points) on 16 vCPUs (AMD EPYC), summing to 3.4 min.", "BoltzTraP2, band interpolation and Boltzmann transport, 4 runs (12 atoms): from 4 s (5 bands, 61 irreducible k-points) to 7 s (6 bands, 890 irreducible k-points) on 4 vCPUs (AMD EPYC), summing to 19 s.", "Together these used 56 vCPU-minutes."]}}